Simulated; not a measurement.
{"formula": "Pr2MgPtO6", "space_group": "P2_1/c", "property": "relaxed structure and formation energy", "method": {"name": "r²SCAN", "program": "our DFT code", "known_error": "On compounds of trivalent lanthanides with 4f in the core in our tests, it missed measured volumes by 1.5% and five formation enthalpies by 0.1 eV per atom on average. Its competing phases and elements may have used any of our builds. Put on one zero, their energies agreed within 0.13 meV per atom in nine of ten, but about one magnetic run in fifty ended in another state."}, "notes": ["A learned potential took the relaxation's first steps, and DFT finished it. No distortion of lower symmetry was looked for, except any that an order of spins or orbitals brings, so the crystal may be unstable against one.", "The values with spin–orbit coupling rest on a further run, with no atom moved. All the others leave it out.", "The hull is built from a list of measured and predicted phases of these elements, in the same method. Most of those were relaxed by a learned potential and then loosely by DFT, which in a few left the potential's cell as it was.", "A label such as O1 counts that element's sites, in the structure's order.", "The formation energy is relative to double hcp Pr, hcp Mg, fcc Pt and O₂ molecules.", "Our list of phases has no other structure of this formula, so none was compared.", "The relaxed crystal is itself among the listed phases, one from the Materials Project.", "Pr is calculated as trivalent, with its 4f electrons held in the core, so their moment and levels are left out. Its PAW file is pslibrary's, regenerated with an added f projector that was set by agreement with VASP.", "Holding 4f in the core leaves false steps in formation energy from one lanthanide to the next. In our tests against measurement, and relative to La₂O₃, the sesquioxides in plain r²SCAN are bound too weakly by 0.4 eV for each Pr, 0.25 for Nd and 0.1 for Sm, and too strongly by up to 0.1 for Tb to Er and 0.2 for Tm. Gd's and Lu's, with 4f in the valence, are 0.15 and 0.2 too weak on that scale. The steps are smaller in alloys. The energy above the hull mostly cancels these steps. A frozen 4f shell overstates the lanthanides' contraction. In our r²SCAN tests against measured cells, insulators' volumes were typically 2% too large with Pr or Nd and 1 to 2% too small with Dy to Tm, against 0.5% too large with Y, La or Lu. Pr's filled 4f level can really lie above the anions' bands, and narrow the gap greatly. Pr₂O₃'s measured optical gap is 3.9 eV (quoted by Boust et al., arXiv:2110.00400), while in our test HSE06 gave 5.3 with Pr's 4f shell frozen.", "The gap in r²SCAN is usually too narrow, unless a real 4f level lies inside it.", "With spin–orbit coupling a gap in r²SCAN is usually too narrow, so it needn't be nearer the real one than the gap without.", "Its values with spin–orbit coupling are our DFT code's without it, plus the changes that VASP finds in r²SCAN, since our DFT code can't add it with our PAW files that hold 4f electrons in the core."], "values": {"formation_energy_eV_per_atom": -2.686, "energy_above_hull_meV_per_atom": 0, "band_gap_eV": 2.6, "gap_is_direct": true, "least_direct_gap_eV": 2.6, "density_g_per_cm3": 8.03, "volume_Å3_per_atom": 12.34, "magnetic_order_without_4f_moments": "none", "formation_energy_with_spin_orbit_eV_per_atom": -2.684, "band_gap_with_spin_orbit_eV": 2.49, "least_direct_gap_with_spin_orbit_eV": 2.49, "dimensions_of_bonding": 3, "is_polar": false, "nearest_neighbours_Å": {"Pt–O": 2.02, "Mg–O": 2.04, "Pr–O": 2.39}, "neighbours": {"Pr": "8 O at 2.39 to 2.77 Å [1 more O at 3.20 Å]", "Mg": "6 O (2 at 2.04 and 4 at 2.06 Å) [MgO₆ octahedron]", "Pt": "6 O (4 at 2.02 and 2 at 2.03 Å) [PtO₆ octahedron]", "O1": "1 Pt at 2.02 Å, 1 Mg at 2.04 Å and 2 Pr at 2.39 and 2.47 Å", "O2": "1 Pt at 2.02 Å, 1 Mg at 2.06 Å and 3 Pr (1 at 2.42, 1 at 2.61 and 1 at 2.77 Å)", "O3": "1 Pt at 2.03 Å, 1 Mg at 2.06 Å and 3 Pr (1 at 2.43, 1 at 2.61 and 1 at 2.77 Å)"}, "shortest_distances_of_other_pairs_Å": {"Pr–Mg": 3.21, "Pr–Pt": 3.21, "Pr–Pr": 3.86, "Mg–Pt": 3.94}, "lowest_mixture_of_other_formulas": [{"formula": "Pr5Pt2O12", "space_group": "C2/m", "share_of_atoms": 0.713, "formation_energy_eV_per_atom": -2.637, "structure_is_from": "Alexandria"}, {"formula": "MgO", "space_group": "Fm-3m", "share_of_atoms": 0.2, "formation_energy_eV_per_atom": -2.973, "structure_is_from": "the Materials Project"}, {"formula": "PrPt2O4", "space_group": "I4_1/a", "share_of_atoms": 0.087, "formation_energy_eV_per_atom": -1.743, "structure_is_by_analogy": true}], "energy_above_that_mixture_meV_per_atom": -60}, "structure": {"cell": {"a": 5.52, "b": 5.681, "c": 9.609, "beta": 124.99}, "sites": [["Pr", "4e", 0.2629, 0.0539, 0.7497], ["Mg", "2a", 0, 0, 0], ["Pt", "2d", 0.5, 0, 0.5], ["O", "4e", 0.1636, 0.0231, 0.2518], ["O", "4e", 0.2543, 0.7051, 0.0468], ["O", "4e", 0.3453, 0.2094, 0.0473]], "relaxed_in": "r²SCAN", "before_relaxation": {"source": "a calculated one from the Materials Project", "space_group": "P2_1/c", "cell": {"a": 5.548, "b": 5.77, "c": 9.665, "beta": 124.84}, "sites": [["Pr", "4e", 0.265, 0.0589, 0.7495], ["Mg", "2a", 0, 0, 0], ["Pt", "2d", 0.5, 0, 0.5], ["O", "4e", 0.1563, 0.0297, 0.2519], ["O", "4e", 0.2526, 0.7021, 0.0497], ["O", "4e", 0.3539, 0.2062, 0.0515]]}}, "notes_on_the_results": {"notes": ["Through its 8 O, Pr shares faces with 1 Mg and 1 Pt, edges with 4 Pr, 2 Mg and 2 Pt, and corners with 6 Pr, 1 Mg and 1 Pt. Through its 6 O, Mg shares faces with 2 Pr, edges with 4 Pr, and corners with 2 Pr and 6 Pt. Through its 6 O, Pt shares faces with 2 Pr, edges with 4 Pr, and corners with 2 Pr and 6 Mg.", "No moments survive from a start with parallel spins.", "The band gap is direct, at the zone-boundary point k = (0.5, 0.5, −0.5). Here k is in the reciprocal axes of the conventional cell.", "In VASP's r²SCAN, the gap with spin–orbit coupling is 2.48 eV, against 2.59 eV without it. Its band edges weren't searched for again with spin–orbit coupling, so its gap with that may be too wide."]}, "run_times": {"relaxation_and_ground_state": ["The learned potential PET-OMat, first guess at the structure, which DFT may not use (20 atoms): 7 s on 4 vCPUs (AMD EPYC).", "Our DFT code, r²SCAN single point (20 atoms, 36 k-points, spin-polarised): 30 s on 4 vCPUs (Intel Xeon).", "Our DFT code, r²SCAN single point (20 atoms, 150 k-points): 12 s on 16 vCPUs (Intel Xeon).", "Our DFT code, r²SCAN relaxation (20 atoms, 36 k-points, 5 steps): 9 s on 16 vCPUs (Intel Xeon).", "Our DFT code, r²SCAN single point with band energies (20 atoms, 36 k-points, bands at 93 k-points): 10 s on 16 vCPUs (Intel Xeon).", "Our DFT code, r²SCAN single point with band energies (20 atoms, 36 k-points, bands at 5 k-points): 16 s on 4 vCPUs (Intel Xeon)."]}}